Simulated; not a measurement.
{"material": "amorphous As₃₃Sb₂₆Se₄₁", "family": "selector and phase-change alloys", "design": {"base": "Se", "second": "Sb", "second_percent": 26, "third": "As", "third_percent": 33, "fourth": null, "fourth_percent": 0}, "nominal_atomic_percent": {"As": 33.0, "Sb": 26.0, "Se": 41.0}, "method": "A learned potential (a NEP) cooled 6 melts of about 100 atoms (starting temperature 1200 K) at 0.7 K/ps, under 0.3 GPa, and another, PET-MAD, annealed them. r²SCAN+rVV10 then relaxed each glass's atoms and volume at 0 K. The melts were cooled under a load, which was chosen to bring six trial glasses near their measured densities. So fast a quench leaves more disorder than a real glass has, and the composition may really crystallise or unmix. VASP then calculated the cells in r²SCAN+rVV10 at one k-point, without spin. A cell counts as relaxed if no force is over 0.15 eV/Å. A learned potential proposes how the ions follow a strain or a field, and directions in which it slides are pinned. That can leave one cell's modulus a fifth too high. The moduli are Voigt's averages, an upper bound. Neighbours are counted within 0.4 Å of the sum of their covalent radii but not across four-membered rings, and their means are over the atoms. The mean bond length averages each kind of bond's median. The formation energy is from the elements' crystals and molecules, whose runs had their own cutoff and k-meshes, with no correction. The electrons' responses are plain r²SCAN's. The spectrum is of independent electrons on a finer mesh, with the empty bands raised by HSE06's shift. Tauc's line is fitted where α is 100,000 to 400,000 per cm. The index is at 1550 nm, from that spectrum alone. The index leaves out the defects' absorption, below the Tauc gap or under 0.25 eV in r²SCAN. A nearly gapless cell's index can be a fifth from the others'.", "check_against_measurements": {"summary": "Against measurements on chalcogenide films and glasses, this method's mean error, and its root-mean-square error in a change, were: density 3% low and 4% (32 cases, and 1 with no value); Young's modulus 14% low and 20% (32 cases); index 7% high and 11% (18 cases); dielectric constant κ 4% high and 24% (8 cases, and 2 with no value); Tauc gap 22% low and 29% (27 cases). Over amorphous materials of all sorts, they were 1% high and 2% for 50 bond lengths, and 1% high and 13% for 53 coordination numbers. Between like materials the Tauc gap did no better than predicting no change. There were too few cases to judge dielectric constant κ. No formation energy or thermal conductivity was compared.", "properties": {"density": {"bar": "met", "least_change_taken_as_resolved": "10%"}, "Young's modulus": {"bar": "missed, with an error in a change of 20%, against a bar of 13% and 44% for predicting no change", "least_change_taken_as_resolved": "22%"}, "refractive index": {"bar": "missed, with an error in a change of 11%, against a bar of 3.5% and 22% for predicting no change", "least_change_taken_as_resolved": "13%"}, "mean bond length": {"bar": "missed, with an error in a change of 2.7% among films, against a bar of 2% and 22% for predicting no change", "least_change_taken_as_resolved": "4%"}, "mean coordination number": {"bar": "missed, with an error in a change of 13% (15% among films), against a bar of 10% and 69% for predicting no change", "least_change_taken_as_resolved": "17%"}}, "failed": {"Tauc gap, between like materials": "an error in a change of 29%, against a bar of 9% and 24% for predicting no change"}}, "remarks": ["Tauc's line is fitted to the cells' mean r²SCAN spectrum of independent electrons, raised by that much, where α is 100,000 to 400,000 cm⁻¹."], "density_g_per_cm3": {"mean": 5.054, "standard_error": 0.028, "cells": 6}, "youngs_modulus_gpa": {"mean": 19.617, "standard_error": 0.631, "cells": 6}, "refractive_index": {"mean": 3.67, "standard_error": 0.04, "cells": 4}, "static_dielectric_constant": {"mean": 22.399, "standard_error": 1.337, "cells": 3}, "tauc_gap_ev": {"mean": 0.971, "standard_error": 0.036, "cells": 4}, "mean_coordination": {"mean": 2.65, "standard_error": 0.018, "cells": 6}, "mean_bond_length_angstrom": {"mean": 2.582, "standard_error": 0.005, "cells": 6}, "formation_energy_ev_per_atom": {"mean": -0.053, "standard_error": 0.003, "cells": 6}, "reuss_lower_bound_on_youngs_modulus_gpa": 16.827, "neighbours": {"As": {"As": {"number": 1.808, "median_distance_angstrom": 2.49}, "Sb": {"number": 0.571, "median_distance_angstrom": 2.72}, "Se": {"number": 0.672, "median_distance_angstrom": 2.421}}, "Sb": {"As": {"number": 0.724, "median_distance_angstrom": 2.72}, "Sb": {"number": 0.051, "median_distance_angstrom": 2.998}, "Se": {"number": 2.346, "median_distance_angstrom": 2.638}}, "Se": {"As": {"number": 0.541, "median_distance_angstrom": 2.421}, "Sb": {"number": 1.488, "median_distance_angstrom": 2.638}}}, "spectrum": {"note": "Near and below the gap it includes the defect states that so fast a quench leaves.", "photon_energy_ev": [0.5, 1.0, 1.5, 2.0, 2.5, 3.0, 3.5, 4.0], "epsilon_2": [0.001, 0.829, 4.385, 8.166, 11.72, 13.674, 14.374, 14.131]}, "notes_on_the_results": {"remarks": ["Cell 3 gave no response to a field. The electrons didn't reach self-consistency.", "HSE06's highest filled and lowest empty levels at Γ, which may be a defect's, lie 1.22, 1.22, 1.06, 0.92 eV apart in the cells. It puts the six levels on each side of the gap 0.35 eV further apart, on average, than r²SCAN does.", "The cells' own indices are 3.570, 3.660, 3.679, 3.767, and those cells' mean density is 5.091 g/cm³."]}, "run_times": ["melt and quench on a learned NEP in LAMMPS, and an anneal on PET-MAD-S 1.6, 6 runs (98 to 102 atoms): 1,310 to 1,411 s each on 4 vCPUs (AMD EPYC).", "r²SCAN+rVV10 relaxation in VASP, 6 runs (98 to 102 atoms): 488 to 1,453 s each on 16 vCPUs (AMD EPYC, Intel Xeon).", "r²SCAN response to a field in VASP, 3 runs (98 to 102 atoms): 1,302 to 6,201 s each on 16 vCPUs (AMD EPYC, Intel Xeon).", "r²SCAN+rVV10 force constants in VASP, 3 runs (98 to 102 atoms): 456 to 1,061 s each on 16 vCPUs (AMD EPYC, Intel Xeon).", "r²SCAN+rVV10 elastic constants in VASP, 6 runs (98 to 102 atoms): 638 to 1,163 s each on 16 vCPUs (AMD EPYC, Intel Xeon).", "HSE06 levels in VASP, 4 runs (98 to 102 atoms): 212 to 258 s each on 16 vCPUs (AMD EPYC).", "r²SCAN optical spectrum in VASP, 4 runs (98 to 102 atoms): 411 to 770 s each on 16 vCPUs (AMD EPYC, Intel Xeon).", "r²SCAN response to a field in VASP, with no result: 4,260 s on 16 vCPUs (AMD EPYC)."]}